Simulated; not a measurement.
{"formula": "SbSBr", "space_group": "Pnma", "property": "orbital make-up of the electronic states", "method": {"name": "r²SCAN+rVV10, with Löwdin's projections of the states", "program": "our DFT code", "known_error": "In our tests on 61 crystals, our DFT code and VASP agreed within 0.05 eV on a centre and 1 point on a share nine times in ten, but another choice of orbitals often changes a share by 10 to 60% of itself, and typically moves a centre by 0.1 eV, or by 0.3 for an early metal's d and 0.7 for a metal's p."}, "notes": ["Our DFT code projects the states on free atoms' orbitals, made orthogonal by Löwdin's method, and our own script averages over energy, so counts and shares are approximate.", "A shell's centre is the mean energy of the middle 80% of its filled states, over all its element's atoms, and its marks are the means around their 10% and 90% points. Its count includes its share of the bonds, so a formally empty shell has one too.", "Energies are from the valence-band top, and states are counted down to −17 eV. A shell may have gaps between its marks, so its centre is a mean and needn't be a level. Weight in a distant band can pull a mark far out, and the centre too.", "The shares of the highest filled and the lowest empty state are means over any states that are degenerate with them. Those within 0.3 eV can differ, since a flatter band nearby can outweigh that state.", "The rest of the states lies in shells that aren't named, such as most elements' outer s, or in no orbital, as between the atoms.", "These states are calculated without spin–orbit coupling, which would split Br 4p and Sb 5p.", "The remaining notes are on the crystal's structure and ground state.", "The gap in r²SCAN+rVV10 is typically 20 to 30% too narrow, by our tests."], "structure": {"cell": {"a": 8.332, "b": 3.948, "c": 9.774}, "sites": [["Sb", "4c", 0.1199, 0.25, 0.1331], ["S", "4c", 0.339, 0.25, 0.4531], ["Br", "4c", 0.0129, 0.25, 0.6762]], "relaxed_in": "r²SCAN+rVV10", "starting_structure": "a measured one from the Crystallography Open Database"}, "values": {"filled_shells": {"Sb 5s": {"electrons_per_atom": 1.9, "centre_eV": -7.71, "lower_mark_eV": -12.3, "upper_mark_eV": -0.9}, "Sb 5p": {"electrons_per_atom": 2.3, "centre_eV": null, "lower_mark_eV": null, "upper_mark_eV": -1.3}, "S 3p": {"electrons_per_atom": 4.5, "centre_eV": -2.52, "lower_mark_eV": null, "upper_mark_eV": -0.6}, "Br 4p": {"electrons_per_atom": 5.4, "centre_eV": -1.98, "lower_mark_eV": -4.0, "upper_mark_eV": -0.7}}, "shares_within_0.3_eV_of_the_valence_band_top_percent": {"S 3p": 45, "Br 4p": 27, "Sb 5s": 14, "Sb 5p": 12, "the rest": 2}, "shares_within_0.3_eV_of_the_conduction_band_bottom_percent": {"Sb 5p": 66, "Br 4p": 12, "S 3p": 6, "Sb 5s": 1, "the rest": 15}, "shares_of_the_highest_filled_state_percent": {"S 3p": 57, "Sb 5p": 17, "Sb 5s": 15, "Br 4p": 9, "the rest": 1}, "shares_of_the_lowest_empty_state_percent": {"Sb 5p": 68, "Br 4p": 9, "S 3p": 5, "Sb 5s": 2, "the rest": 16}}, "ground_state": {"method": "r²SCAN+rVV10", "program": "our DFT code", "energy_above_hull_meV_per_atom": 0, "magnetic_order": "none"}, "notes_on_the_results": {"notes": ["Part of Sb 5p lies far down, among the s bands, which pull its lower mark down to −12.1 eV, and can pull its centre too, which comes out at −4.09 eV, so neither is given as a value.", "Part of S 3p lies far down, among the s bands, which pull its lower mark down to −6.1 eV, so that isn't given as a value."]}, "run_times": {"this_property": ["Our DFT code, r²SCAN+rVV10 single point with density of states (12 atoms, 63 k-points, 588-point k-mesh for the density of states): 17 s on 16 vCPUs (AMD EPYC)."]}}